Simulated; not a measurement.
{"formula": "TmMoO4", "space_group": "C2/c", "property": "refractive index and optical absorption", "method": {"name": "r²SCAN+U by independent particles, moved to HSE06's gap, without excitons, local fields, phonons or spin–orbit coupling", "program": "our DFT code", "known_error": "We have no test on magnets or with 4f electrons held in the core, and in our tests on 54 other crystals with direct gaps over 1.2 eV, it missed the refractive index measured below the gap by 3% on average."}, "notes": ["In a magnet one shift for all transitions is crude, and those within an ion's own shell, which colour many such crystals, are missing. The 4f electrons of Tm are held in the core, so every transition from or to them is missing, and the real crystal can absorb light below these onsets.", "The onsets share the error of HSE06's gap. In our one test on a magnet of a 4d or 5d metal HSE06's gap was about 2 eV wider than the measured one, and in 44 magnetic insulators of 3d metals it missed by 0.7 eV on average.", "The remaining notes are on the crystal's structure and ground state.", "Tm is calculated as trivalent, with its 4f electrons held in the core, so their moment and levels are left out. Its PAW file is pslibrary's, regenerated with an added f projector that was set by agreement with VASP.", "Tm's empty 4f level may really lie below the conduction band, and narrow the gap.", "The gap in r²SCAN+U may be too narrow, but a U on Mo or W can also open a gap in a crystal that is really a metal.", "r²SCAN+U can choose the wrong magnetic order, or give one to a crystal that really has none.", "A U can give moments to a compound with one d electron that really has none, as it does the metal SrVO₃, and VO₂, whose ions really pair."], "caution": "Some of these results are doubtful; see the notes after them.", "values": {"refractive_index_at_long_wavelengths": 2.28, "electronic_permittivity": 5.18, "refractive_index_at_589_nm": 2.38, "refractive_index_at_589_nm_by_polarisation": {"at 13° from b": 2.32, "at 47° from a": 2.33, "at 5° from c": 2.49}, "birefringence_at_long_wavelengths": 0.154, "birefringence_at_589_nm": 0.168, "abbe_number": null, "onset_of_direct_absorption_at_1_per_μm_eV": 2.23, "onset_above_band_gap_eV": 0.74, "onset_of_direct_absorption_at_10_per_μm_eV": 3.98, "direct_absorption_at_589_nm_per_μm": 0.59, "efficiency_of_an_ideal_solar_cell_0.5_μm_thick_by_direct_absorption_percent": 9.8}, "structure": {"cell": {"a": 6.888, "b": 10.837, "c": 5.03, "beta": 131.35}, "sites": [["Tm", "4e", 0, 0.1314, 0.25], ["Mo", "4e", 0, 0.6018, 0.25], ["O", "8f", 0.1503, 0.2921, 0.6424], ["O", "8f", 0.2458, 0.4666, 0.2121]], "relaxed_in": "r²SCAN+U (U = 2.7 eV on Mo)", "starting_structure": "a calculated one from the Alexandria database"}, "ground_state": {"method": "r²SCAN+U", "program": "our DFT code", "energy_above_hull_meV_per_atom": 0, "magnetic_order_without_4f_moments": "antiferromagnetic"}, "notes_on_the_results": {"notes": ["Every transition is moved up by 0.28 eV, which makes the least direct gap 1.57 eV, as in HSE06. The band gap in HSE06 is 1.49 eV, and without phonons nothing is absorbed between the two.", "The transition across r²SCAN+U's least direct gap is forbidden or nearly so: its Kane energy 2|p|²/m is under 0.01 eV. The first transition at that point whose mean Kane energy is 1 eV or more lies 1.93 eV higher.", "Direct absorption that is under 1 per μm, but can still matter in a thick piece, begins at the least direct gap of 1.57 eV.", "Some polarisation reaches 1 per μm at 2.05 eV, and each has done so by 3.02 eV. But they don't all reach it at once until 3.17 eV.", "Up to 9 eV, the mean ε₂, smoothed by 0.1 eV, has peaks of 0.21 at 2.3 eV, 4.9 at 5.6 eV and 6.4 at 8.1 eV.", "Light of 589 nm lies above the direct gap, so the index there is the real part of a complex one, which we haven't tested and which can change fast with the wavelength. The mean index rises by 0.0403 from 656 to 486 nm, for an Abbe number of 34.2, which doesn't count, since the crystal absorbs at or near those wavelengths.", "Sunlight (AM1.5G) offers 29.3 mA/cm² above the band gap of 1.49 eV, of which a film 500 nm thick on a mirror, with no reflection at its front, absorbs 9.1 by direct transitions. With only the radiative loss of a perfect absorber with that gap, a film's efficiency would be 9.8%.", "HSE06 can hold up moments and open a false gap in a compound of a 4d or 5d metal that is really a metal, as many ruthenates and molybdates are.", "The remaining notes are on the crystal's structure and ground state.", "A U works against bonds between atoms of Mo or W, and favours moments in their place. In this crystal, atoms of Mo or W have moments, and their polyhedra share edges or faces. Not all such neighbours really bond. But if these do, their moments, their couplings and the gap may be false, and a form with shorter bonds may be more stable. An oxide may also seem much more stable than it is: of 36 with such moments, the U lowered the energy above the hull in 28, and by over 100 meV per atom in 11."]}, "run_times": {"this_property": ["Our DFT code, HSE06 single point with band energies, 2 runs (24 atoms, 30 k-points, bands at 6 k-points, spin-polarised): 12 min each on 16 vCPUs (Intel Xeon).", "Our DFT code, PBEsol+U single point, 2 runs (24 atoms, 12 k-points, spin-polarised): 24 s each on 4 vCPUs (Intel Xeon).", "Our DFT code, PBEsol+U search for the lowest filling of the orbitals (24 atoms, 12 k-points, spin-polarised, light settings): 1.7 min on 4 vCPUs (Intel Xeon).", "Our DFT code, r²SCAN+U single point with independent-particle optics (24 atoms, 144 k-points, 72-point k-mesh for the optics, 203 bands, k·p interpolation between the k-points, spin-polarised): 3.3 min on 16 vCPUs (Intel Xeon).", "Our DFT code, r²SCAN+U single point with independent-particle optics (24 atoms, 144 k-points, 1 k-point for the optics, 70 empty bands, spin-polarised): 77 s on 16 vCPUs (Intel Xeon).", "Together these used 7.5 vCPU-hours."]}}